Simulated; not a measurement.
{"formula": "LiNpSbS4", "space_group": "Imma", "property": "Mössbauer parameters", "of": {"nucleus": "237Np"}, "method": {"name": "r²SCAN+rVV10", "program": "dft", "known_error": "In our tests its isomer shifts missed 6 measured ones by 6 mm/s on average, of a range of 92."}, "notes": ["The parameters are for atoms at rest. They are calculated with harder PAW data than usual. Velocities are for the γ ray of 59.54 keV. The coupling is eQVzz, for the ground level's tabulated quadrupole moment Q of +3886 mb (Stone, IAEA, INDC(NDS)-0833, 2021).", "The isomer shift is against NpAl₂, from the density at the nucleus by a straight line that is fitted to the measured shifts of 6 sites. So few sites, of which only one is in a metal, make the known error itself unsure. The one of Np(VI) was missed by 16 mm/s when it was left out of the fit. We haven't compared this nucleus's calculated couplings with measured ones.", "Spin–orbit coupling is left out, which can move the gradients at and beside Np and Sb. In our tests it moved some heavy elements' by next to nothing, and Bi's in Bi₂Se₃ by over half.", "The gradients are those of the magnetic state, whose order, uneven filling of the orbitals or slight distortion can give a site a gradient or an asymmetry that the structure's symmetry forbids.", "The remaining notes are on the crystal's structure and ground state.", "A partly filled 5f shell has several states in r²SCAN, and a calculation can end in one that is up to 0.1 eV per atom above the lowest, with another gap and another ranking of the magnetic orders.", "The ground state's moments on neptunium are the spins alone, without the orbital moments that spin–orbit coupling brings. The real moments on neptunium, and their order, may be quite different, or they may vanish.", "r²SCAN puts the filled 5f levels of neptunium too high and the empty ones too low, so the real gap may be much wider than r²SCAN's.", "r²SCAN+rVV10 can choose the wrong magnetic order, or give one to a crystal that really has none."], "structure": {"cell": {"a": 7.751, "b": 7.979, "c": 11.247}, "sites": [["Li", "4e", 0, 0.25, 0.6272], ["Np", "4a", 0, 0, 0], ["Sb", "4c", 0.25, 0.25, 0.25], ["S", "8h", 0, 0.0076, 0.2373], ["S", "8i", 0.2372, 0.25, 0.007]], "relaxed_in": "r²SCAN+rVV10", "starting_structure": "a calculated one from the Alexandria database"}, "values": {"sites": {"Np": {"isomer_shift_mm_per_s": -4, "quadrupole_coupling_mm_per_s": null}}}, "ground_state": {"method": "r²SCAN+rVV10", "program": "dft", "energy_above_hull_meV_per_atom": 44, "magnetic_order": "antiferromagnetic"}, "notes_on_the_results": {"notes": ["At Np the calculation gives a quadrupole coupling eQVzz of −22.50 mm/s, from Vzz = −11.5 at 54° to its shortest bond (to S) and η = 0.20, with Vzz in 10²¹ V/m².", "No quadrupole coupling is given as a value, since the f shell may be partly filled, and this calculation can't be relied on for which of its orbitals are filled.", "No hyperfine field is given, since at Np it usually comes mostly from the 5f electrons' orbital moment, which needs spin–orbit coupling."]}, "run_times": {"this_property": ["r²SCAN+rVV10 single point with electric field gradients (28 atoms, 64 k-points, spin-polarised, 800 eV cutoff): 20 min on 32 vCPUs (Intel Xeon)."]}}